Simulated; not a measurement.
{"formula": "La5CoRe3O16", "space_group": "P-1", "property": "magnetic ordering temperature, exchange couplings and magnons", "method": {"name": "r²SCAN linear response, with a classical Monte Carlo", "program": "The DFT code and UppASD 6.0.2"}, "notes": ["These values belong to the calculated collinear order, which may well not be the real one, and another order would have others.", "The spins are turned slightly, with all the electrons free to relax, and the energy is mapped on E = −Σ J e·e over pairs of unit vectors, so a positive J favours parallel spins.", "The response leaves out the U with which the crystal was relaxed.", "The model leaves out anisotropy, which can hold a collinear order against a small gain.", "The Curie–Weiss temperature is much rougher than an ordering temperature, and can have the wrong sign where couplings compete.", "A coupling's neighbours are the number of such pairs that an atom of its first site has, on average.", "An element's sites are numbered as they come in the structure.", "The values leave out spin–orbit coupling.", "The remaining notes are on the crystal's structure and ground state.", "The magnetic orders were compared without spin–orbit coupling, which is strong on Re, and can change which is lowest.", "r²SCAN+U can choose the wrong magnetic order, or give one to a crystal that really has none."], "caution": "Some of these results are doubtful; see the notes after them.", "structure": {"cell": {"a": 5.644, "b": 5.649, "c": 10.184, "alpha": 93.53, "beta": 93.4, "gamma": 90.55}, "sites": [["La", "1a", 0, 0, 0], ["La", "2i", 0.0322, 0.5048, 0.7039], ["La", "2i", 0.4873, 0.9727, 0.3029], ["Co", "1h", 0.5, 0.5, 0.5], ["Re", "1b", 0, 0, 0.5], ["Re", "2i", 0.4448, 0.4436, 0.1046], ["O", "2i", 0.0708, 0.073, 0.6849], ["O", "2i", 0.1805, 0.2853, 0.4659], ["O", "2i", 0.2265, 0.2213, 0.1747], ["O", "2i", 0.229, 0.6956, 0.1341], ["O", "2i", 0.3018, 0.8084, 0.4973], ["O", "2i", 0.2968, 0.7648, 0.8659], ["O", "2i", 0.3104, 0.3055, 0.935], ["O", "2i", 0.4546, 0.4561, 0.7]], "relaxed_in": "r²SCAN+U (U = 2.3 eV on Co)", "starting_structure": "a measured one from the Crystallography Open Database"}, "values": {"curie_temperature_K": null, "mean_field_temperature_K": 203, "curie_weiss_temperature_K": -195, "model_keeps_the_order": false, "magnon_bandwidth_meV": null, "mean_spins_with_what_they_induce_μB": {"Co": 2.86, "Re1": 1.86}, "chief_couplings": [{"pair": "Co–Re1", "distance_Å": 3.97, "neighbours": 2, "spins": "opposed", "J_meV": -8.1}, {"pair": "Co–Re1", "distance_Å": 4.01, "neighbours": 2, "spins": "opposed", "J_meV": -18.4}, {"pair": "Co–Co", "distance_Å": 7.95, "neighbours": 2, "spins": "parallel", "J_meV": -0.9}, {"pair": "Co–Co", "distance_Å": 10.18, "neighbours": 2, "spins": "parallel", "J_meV": -0.11}]}, "measured": ["Measured: Curie-Weiss temperature -71 K (pillared perovskite)."], "ground_state": {"method": "r²SCAN+U", "program": "dft", "energy_above_hull_meV_per_atom": 12, "magnetic_order": "ferrimagnetic", "kind_of_order_is_decided_in_this_method": false}, "notes_on_the_results": {"notes": ["In this calculation it is an insulator, with a gap of 0.51 eV. That is judged on a k-mesh, between whose points so narrow a gap may close.", "All of one atom's couplings add up to: Co +50.2, Re1 +54.4 meV. In such a sum each counts as positive where it favours this order. The model fades them out between 7 and 14 Å, and each sum is of the faded ones, though the chief couplings are given whole. In the model, parallel spins lie 53 meV per spin above this order, with the structure held.", "Cooled in UppASD, the model ends in another collinear order, 0.07 meV per spin below this order. That gain is 0.3% of the cooled state's energy. In that state the Co–Co pairs at 10.18 Å that are parallel in this order have a mean cosine of −1.00, and the Re1–Re1 pairs at 10.18 Å that are parallel in this order have a mean cosine of −1.00.", "In a classical Monte Carlo (UppASD) the cooled state orders at 86 K, against 203 K in mean field. Since that state isn't the collinear order that was calculated, only the mean-field figure, which is nearly the same for both, is given as a value. In one direction its order has next to no stiffness, since its layers or chains are hardly coupled or since couplings cancel, and a lone layer or chain of such spins never quite orders. So the Monte Carlo's figure is only an estimate: the temperature at which the order spreads across the finite sample that was simulated, or across one of its layers. Whether and where the real crystal orders would depend on its anisotropy and on quantum fluctuations, which are left out. In a ferrimagnet the Curie–Weiss temperature describes only the susceptibility far above the transition, and says little about the transition itself.", "The response is on a k-mesh of 96 points, with a smearing of 0.05 eV.", "With the same couplings, quantum spins that all had one S would have mean-field and Curie–Weiss temperatures (S + 1)/S times as large as these classical ones. But the model's moments differ in size, and if the real spins do too, no such factor holds.", "The remaining notes are on the crystal's structure and ground state.", "The magnetic order is undecided, since the lowest states are too close to rank with confidence.", "The gap depends on the order: in r²SCAN+U and on the same k-points, another state, with opposed spins and no net moment, has a gap that is 0.06 eV wider.", "The crystal has moments on Re, which has no U, and in our tests on such compounds the gap in r²SCAN+U was typically a third of HSE06's."]}, "run_times": {"this_property": ["r²SCAN single point (25 atoms, 60 k-points, spin-polarised, light settings): 25 s on 16 vCPUs (AMD EPYC).", "r²SCAN single point with exchange couplings (25 atoms, 96 k-points, spin-polarised): 3.6 min on 16 vCPUs (Intel Xeon).", "UppASD, classical Heisenberg Monte Carlo temperature scan with the model's ground state (2 spins and 74 couplings per cell, supercells of some thousands of spins): 6.8 min on 2 vCPUs (AMD EPYC).", "Together these used 78 vCPU-minutes."]}}